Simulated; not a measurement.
{"series": "Pairs of Na on a site of Cd with a defect on a site of Te in zinc-blende CdTe, at the charge -1", "what_changes": "the partner", "about": "These values are gathered from the members' own records, and the series may have further members that aren't given here. A pair of members is compared in the methods that have both. The methods disagree on it if two put it in opposite orders, each by more than any stated margin, and it's otherwise too close to tell if one is within that margin. Signs are counted likewise. A percentage is null where the mean size is within the margin. Agreement between methods doesn't show that they're right.", "quantities": [{"quantity": "the relaxation volume with the Fermi level tied to the valence band's edge, in Å³", "methods_and_checks": ["Plane-wave PAW DFT, from supercells' stresses, with each method on its own lattice. Against measurements, and as a share of their mean size, HSE06 missed the volumes of 12 dopants in Si, Ge, GaAs and diamond by 20% on average, the pressure shifts of 16 levels in Si, Ge, GaAs and InP by 19%, and the traceless dipoles of 6 defects in Si and diamond by 26%, with every clear sign right. Most of those levels' shifts are largely the band's own. No other host was checked, and so no oxide or nitride."], "members": [{"member": "P on a site of Te", "HSE06": -10.1, "DD-r²SCAN": -10.8, "r²SCAN": -12.1}, {"member": "a vacancy of Te", "HSE06": -30.8, "DD-r²SCAN": -33.2, "r²SCAN": -34.9}], "agreement": {"margin": 0.7, "all methods": {"on_each_member's_sign": {"agree": 2, "disagree": 0}, "on_each_pair's_order": {"agree": 1, "disagree": 0}}, "DD-r²SCAN against HSE06": {"on_each_member's_sign": {"agree": 2, "disagree": 0}, "on_each_pair's_order": {"agree": 1, "disagree": 0}, "mean_difference": -1.55, "mean_absolute_difference_as_percent_of_the_mean_size": 7.6, "mean_absolute_difference_in_changes_between_members_as_percent_of_their_mean_size": 8.2}, "r²SCAN against HSE06": {"on_each_member's_sign": {"agree": 2, "disagree": 0}, "on_each_pair's_order": {"agree": 1, "disagree": 0}, "mean_difference": -3.05, "mean_absolute_difference_as_percent_of_the_mean_size": 14.9, "mean_absolute_difference_in_changes_between_members_as_percent_of_their_mean_size": 10.1}}}]}